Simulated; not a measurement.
{"material": "amorphous Al₀.₈Sc₀.₂O₀.₉₁N₀.₃₉ on GaN", "family": "amorphous insulators on GaN and silicon carbide", "design": {"channel": "GaN", "host": "Al", "guest": "Sc", "share": 0.2, "nitrogen": 0.3}, "what": "one cell of amorphous Al₀.₈Sc₀.₂O₀.₉₁N₀.₃₉", "formula": "Al44Sc11N21O51", "method": "Quenched from the melt with the learned potential PET-MAD, which also gave the vibrations, and relaxed with its cell in r²SCAN (our DFT code). The gap with vibrations is from one snapshot, so its difference from the gap at rest is noisy. A gap is at Γ. It passes over one filled level for every 20 anions, and up to as many empty ones that are spread over fewer than ten atoms. The optical permittivity is from r²SCAN in VASP.", "check_against_measurements": {"summary": "Barriers for holes were compared with 18 photoemission values from three groups, mostly of simple oxides on GaN. A change of insulator within one group's values was 0.63 eV off, against 1.03 eV for predicting no change, but among the metal oxides alone it was hardly better than predicting no change. Barriers for electrons failed the same check (1.6 eV off, no better than no change), and oxynitrides, the interface's own dipole and the other properties are unchecked.", "properties": {"barrier for holes": {"bar": "missed, with an error in a change of 0.63 eV, where 0.5 was allowed and predicting no change gives 1.03", "least_change_taken_as_resolved": "0.65 eV"}}, "failed": {"barrier for electrons": "an error in a change of 1.63 eV, against a bar of 0.50 and 1.60 for predicting no change"}}, "known_limit": "Against 12 measured cases on GaN and SiC, ten of this method's conduction edges were within about 0.8 eV, as often high as low. MgO's was about 3 eV too low, and that of an oxide of Al and Ti 1.5 eV too high. So a change in the barrier for electrons between insulators was no better than predicting none.", "caveats": ["By our own rule, a cell is partly crystallised if its cations' strongest Bragg peak is over half a perfect crystal's. Glassy ones have 0.15 to 0.4 of it, and some lie between.", "The hybrid's gaps of these glasses can miss those of real films by about 2 eV either way. Silica's is 9.9 eV against a measured 8.9 (Afanas'ev and Stesmans, 2000), and MgO's barriers on GaN are 2.3 eV for holes and 0.1 for electrons, against a measured 1.2 and 2.8 (Supardan and colleagues, 2019)."], "quench_ps": 13.8, "partly_crystallised": false, "gap_ev": {"r2scan": 3.81, "hse06": 4.746, "dielectric_dependent_pbe0": 5.768, "dielectric_dependent_pbe0_with_vibrations": 5.625}, "cations": {"Al": {"anions_around": 4.295, "median_bond_angstrom": 1.834}, "Sc": {"anions_around": 5.909, "median_bond_angstrom": 2.16}}, "largest_force_left_ev_angstrom": 0.055, "structure_from_learned_potential": {"lattice_angstrom": [[11.332, 0.0, 0.0], [0.0, 11.332, 0.0], [0.0, 0.0, 11.332]], "sites_fractional": [["O", 0.3502, 0.8357, 0.0877], ["O", 0.7905, 0.0683, 0.0568], ["Al", 0.5603, 0.656, 0.876], ["O", 0.7182, 0.7026, 0.7772], ["O", 0.195, 0.2531, 0.7625], ["Al", 0.2212, 0.1684, 0.6029], ["O", 0.8475, 0.7668, 0.5091], ["O", 0.4248, 0.3138, 0.3725], ["N", 0.4839, 0.8953, 0.6392], ["Al", 0.3489, 0.3252, 0.7489], ["N", 0.9311, 0.7198, 0.1824], ["Al", 0.7777, 0.1995, 0.9686], ["O", 0.3851, 0.1742, 0.8328], ["Al", 0.7266, 0.3606, 0.532], ["O", 0.925, 0.5903, 0.6825], ["Al", 0.1237, 0.3926, 0.7525], ["O", 0.5342, 0.6793, 0.504], ["Al", 0.5322, 0.2057, 0.8372], ["Al", 0.8012, 0.6251, 0.4509], ["O", 0.8077, 0.8738, 0.9268], ["Al", 0.8692, 0.4507, 0.9229], ["Al", 0.5504, 0.5223, 0.5698], ["Al", 0.0816, 0.991, 0.6682], ["Al", 0.9733, 0.2567, 0.5834], ["O", 0.986, 0.934, 0.5629], ["O", 0.9918, 0.2498, 0.428], ["Al", 0.2905, 0.6229, 0.8229], ["Al", 0.7689, 0.5695, 0.7062], ["N", 0.1526, 0.2243, 0.2071], ["Al", 0.1881, 0.4985, 0.2526], ["Al", 0.937, 0.5613, 0.2321], ["O", 0.9526, 0.7866, 0.7737], ["O", 0.5557, 0.8923, 0.3655], ["O", 0.7513, 0.3191, 0.384], ["O", 0.0269, 0.8407, 0.9968], ["N", 0.3366, 0.7125, 0.6872], ["O", 0.9953, 0.9878, 0.1822], ["O", 0.3296, 0.4678, 0.189], ["Al", 0.3018, 0.8737, 0.6504], ["Al", 0.1216, 0.0789, 0.1442], ["N", 0.1786, 0.4083, 0.3958], ["Sc", 0.0098, 0.7499, 0.5949], ["Sc", 0.6622, 0.9048, 0.0351], ["N", 0.8164, 0.2359, 0.5936], ["Al", 0.4904, 0.7335, 0.6449], ["Al", 0.5695, 0.7333, 0.3618], ["N", 0.1404, 0.6636, 0.8751], ["O", 0.6271, 0.1524, 0.2363], ["O", 0.5482, 0.818, 0.9145], ["N", 0.8019, 0.0367, 0.3908], ["N", 0.5455, 0.085, 0.4888], ["O", 0.5832, 0.4155, 0.1949], ["Sc", 0.2327, 0.0882, 0.8569], ["Al", 0.1176, 0.8312, 0.8521], ["Al", 0.2644, 0.2516, 0.0916], ["O", 0.9395, 0.55, 0.3977], ["O", 0.503, 0.3595, 0.8021], ["O", 0.5719, 0.3571, 0.555], ["O", 0.8792, 0.2019, 0.2336], ["Sc", 0.9432, 0.0099, 0.9545], ["N", 0.8434, 0.3336, 0.0254], ["Sc", 0.0009, 0.2921, 0.1135], ["N", 0.7578, 0.9601, 0.6594], ["Al", 0.0639, 0.4933, 0.4861], ["Al", 0.6182, 0.4061, 0.9002], ["Sc", 0.7411, 0.3305, 0.2061], ["O", 0.0185, 0.4465, 0.8584], ["Al", 0.8402, 0.9295, 0.5145], ["Sc", 0.3591, 0.6567, 0.1357], ["N", 0.7133, 0.6768, 0.3261], ["Al", 0.6389, 0.0379, 0.3518], ["O", 0.1988, 0.1276, 0.4411], ["O", 0.8442, 0.1333, 0.8435], ["N", 0.2045, 0.6657, 0.2356], ["O", 0.4149, 0.2486, 0.1328], ["N", 0.1428, 0.6273, 0.5303], ["N", 0.3943, 0.6492, 0.9418], ["O", 0.5409, 0.5975, 0.7189], ["Sc", 0.1328, 0.5085, 0.9978], ["O", 0.0412, 0.1412, 0.0176], ["Al", 0.8843, 0.7477, 0.0192], ["Al", 0.7782, 0.1245, 0.7054], ["Al", 0.5972, 0.0072, 0.6391], ["Al", 0.322, 0.3839, 0.4699], ["O", 0.2624, 0.0923, 0.0395], ["N", 0.6181, 0.2418, 0.9705], ["O", 0.0694, 0.9936, 0.8258], ["Al", 0.8475, 0.1953, 0.3985], ["Al", 0.7872, 0.7751, 0.2285], ["O", 0.2363, 0.9893, 0.229], ["Al", 0.1331, 0.2506, 0.3606], ["O", 0.3879, 0.5133, 0.5242], ["O", 0.103, 0.8555, 0.3635], ["Al", 0.4428, 0.3699, 0.2295], ["O", 0.7523, 0.4479, 0.8144], ["O", 0.8984, 0.6086, 0.9444], ["O", 0.8009, 0.4961, 0.1952], ["Al", 0.9929, 0.6306, 0.8172], ["Al", 0.8468, 0.0432, 0.2127], ["O", 0.5012, 0.0183, 0.0808], ["Al", 0.2757, 0.5824, 0.613], ["O", 0.2772, 0.8974, 0.8687], ["N", 0.3464, 0.2706, 0.5875], ["Al", 0.4855, 0.2356, 0.5029], ["O", 0.2476, 0.0309, 0.6723], ["O", 0.145, 0.841, 0.6831], ["Sc", 0.2229, 0.7342, 0.4036], ["O", 0.6181, 0.13, 0.7352], ["Al", 0.7992, 0.8357, 0.7714], ["Sc", 0.0822, 0.8128, 0.1877], ["Sc", 0.6473, 0.5807, 0.1617], ["O", 0.6117, 0.5418, 0.9742], ["Al", 0.5464, 0.1664, 0.103], ["N", 0.3074, 0.8898, 0.4725], ["O", 0.7393, 0.9209, 0.2065], ["Al", 0.3518, 0.985, 0.1186], ["Al", 0.2039, 0.978, 0.3856], ["O", 0.2055, 0.3526, 0.9933], ["O", 0.0623, 0.1437, 0.63], ["O", 0.4977, 0.6699, 0.2374], ["Al", 0.3902, 0.8128, 0.9375], ["O", 0.7244, 0.7365, 0.0821], ["N", 0.2637, 0.4763, 0.7439], ["N", 0.7233, 0.5243, 0.5568], ["N", 0.0539, 0.472, 0.1595], ["O", 0.0468, 0.3913, 0.6127], ["Al", 0.4572, 0.9422, 0.4801]]}, "structure_after_r2scan": {"lattice_angstrom": [[11.4, 0.081, 0.123], [0.081, 11.19, 0.302], [0.123, 0.302, 11.385]], "sites_fractional": [["O", 0.3525, 0.8363, 0.0838], ["O", 0.7963, 0.07, 0.0592], ["Al", 0.5667, 0.6632, 0.8749], ["O", 0.7168, 0.7028, 0.7848], ["O", 0.1909, 0.2492, 0.7645], ["Al", 0.2228, 0.1685, 0.5985], ["O", 0.8501, 0.7685, 0.5046], ["O", 0.425, 0.3178, 0.3724], ["N", 0.4827, 0.8939, 0.6404], ["Al", 0.344, 0.3225, 0.75], ["N", 0.9319, 0.716, 0.184], ["Al", 0.7764, 0.2014, 0.9665], ["O", 0.3851, 0.1722, 0.8333], ["Al", 0.7266, 0.3613, 0.529], ["O", 0.9221, 0.5954, 0.6855], ["Al", 0.119, 0.3905, 0.7534], ["O", 0.5314, 0.6798, 0.5021], ["Al", 0.5309, 0.2066, 0.8366], ["Al", 0.803, 0.6264, 0.4522], ["O", 0.8095, 0.8767, 0.9282], ["Al", 0.8644, 0.4528, 0.9246], ["Al", 0.5513, 0.5229, 0.5712], ["Al", 0.0797, 0.9921, 0.6662], ["Al", 0.9725, 0.2589, 0.5803], ["O", 0.9826, 0.9413, 0.5636], ["O", 0.9911, 0.2537, 0.4248], ["Al", 0.2914, 0.6228, 0.8226], ["Al", 0.766, 0.5718, 0.7068], ["N", 0.1525, 0.2208, 0.2053], ["Al", 0.187, 0.4994, 0.2485], ["Al", 0.9352, 0.5542, 0.2324], ["O", 0.9511, 0.7889, 0.7742], ["O", 0.5559, 0.8971, 0.3652], ["O", 0.7496, 0.3197, 0.3826], ["O", 0.0272, 0.8399, 0.998], ["N", 0.3331, 0.7088, 0.682], ["O", 0.9982, 0.9852, 0.1878], ["O", 0.329, 0.4692, 0.1835], ["Al", 0.2992, 0.8725, 0.6474], ["Al", 0.1244, 0.0754, 0.1446], ["N", 0.1792, 0.4087, 0.3941], ["Sc", 0.0122, 0.7536, 0.5909], ["Sc", 0.6653, 0.9074, 0.039], ["N", 0.8172, 0.233, 0.5895], ["Al", 0.4862, 0.7312, 0.6415], ["Al", 0.5687, 0.7358, 0.3587], ["N", 0.1385, 0.6616, 0.8732], ["O", 0.6285, 0.1548, 0.2338], ["O", 0.5514, 0.8243, 0.9191], ["N", 0.7999, 0.0372, 0.3905], ["N", 0.5469, 0.087, 0.49], ["O", 0.5814, 0.4143, 0.1913], ["Sc", 0.2306, 0.0854, 0.8558], ["Al", 0.1168, 0.8304, 0.8527], ["Al", 0.2665, 0.2489, 0.0891], ["O", 0.9388, 0.5467, 0.3978], ["O", 0.4995, 0.3626, 0.8008], ["O", 0.572, 0.3589, 0.5525], ["O", 0.8813, 0.2005, 0.2357], ["Sc", 0.9452, 0.0124, 0.9549], ["N", 0.8407, 0.3303, 0.0281], ["Sc", 0.9988, 0.2888, 0.1133], ["N", 0.7548, 0.9592, 0.6616], ["Al", 0.065, 0.4949, 0.4841], ["Al", 0.6116, 0.4088, 0.8987], ["Sc", 0.7395, 0.3265, 0.2047], ["O", 0.0146, 0.4454, 0.8596], ["Al", 0.8383, 0.931, 0.5168], ["Sc", 0.3622, 0.6556, 0.134], ["N", 0.7111, 0.6714, 0.3282], ["Al", 0.6394, 0.0416, 0.3543], ["O", 0.2013, 0.1269, 0.4397], ["O", 0.8411, 0.1358, 0.8415], ["N", 0.2063, 0.6668, 0.238], ["O", 0.4142, 0.2467, 0.1351], ["N", 0.1423, 0.6262, 0.53], ["N", 0.3961, 0.6515, 0.9368], ["O", 0.5458, 0.5988, 0.7186], ["Sc", 0.13, 0.5057, 0.9928], ["O", 0.0459, 0.1395, 0.0163], ["Al", 0.8878, 0.747, 0.0216], ["Al", 0.7749, 0.1218, 0.7063], ["Al", 0.5945, 0.0066, 0.6412], ["Al", 0.3219, 0.3882, 0.4676], ["O", 0.2654, 0.0912, 0.0388], ["N", 0.6164, 0.2414, 0.9672], ["O", 0.068, 0.9942, 0.8232], ["Al", 0.8485, 0.1954, 0.4008], ["Al", 0.7885, 0.7712, 0.2298], ["O", 0.24, 0.9848, 0.231], ["Al", 0.1331, 0.2517, 0.3574], ["O", 0.3849, 0.516, 0.523], ["O", 0.1067, 0.8517, 0.3713], ["Al", 0.4415, 0.368, 0.2256], ["O", 0.7505, 0.4475, 0.8174], ["O", 0.8985, 0.6084, 0.948], ["O", 0.8011, 0.494, 0.1935], ["Al", 0.9909, 0.6317, 0.817], ["Al", 0.8484, 0.0414, 0.2167], ["O", 0.5051, 0.0176, 0.0867], ["Al", 0.273, 0.5795, 0.6154], ["O", 0.274, 0.8944, 0.8667], ["N", 0.3461, 0.2718, 0.5885], ["Al", 0.4863, 0.239, 0.5039], ["O", 0.2488, 0.0293, 0.6712], ["O", 0.143, 0.8414, 0.6813], ["Sc", 0.2332, 0.731, 0.4039], ["O", 0.6151, 0.128, 0.7359], ["Al", 0.7986, 0.8365, 0.7771], ["Sc", 0.0798, 0.8095, 0.1953], ["Sc", 0.6484, 0.5808, 0.1635], ["O", 0.6115, 0.542, 0.9752], ["Al", 0.5468, 0.1669, 0.1038], ["N", 0.3114, 0.8889, 0.4721], ["O", 0.7434, 0.9191, 0.2085], ["Al", 0.3554, 0.983, 0.1203], ["Al", 0.2055, 0.9771, 0.3866], ["O", 0.2129, 0.3541, 0.9882], ["O", 0.066, 0.147, 0.6269], ["O", 0.4973, 0.6749, 0.2373], ["Al", 0.3927, 0.8158, 0.935], ["O", 0.7273, 0.7371, 0.0858], ["N", 0.2591, 0.4741, 0.7478], ["N", 0.7245, 0.5241, 0.5606], ["N", 0.055, 0.4697, 0.159], ["O", 0.0442, 0.3918, 0.6133], ["Al", 0.4585, 0.9447, 0.4815]]}, "run_times": ["r²SCAN and HSE06 on the channel's crystal in our DFT code (4 atoms): 11 s on 16 vCPUs (Intel Xeon).", "melt, quench and vibrations of the glass with PET-MAD, 6 runs (127 atoms): 2,726 to 3,466 s each on 4 vCPUs (AMD EPYC).", "r²SCAN relaxation of the glass in our DFT code, 6 runs (127 atoms): 170 to 368 s each on 16 vCPUs (Intel Xeon).", "levels of the glass in our DFT code, once with HSE06 and twice with dielectric-dependent PBE0, 6 runs (127 atoms): 301 to 495 s each on 16 vCPUs (Intel Xeon).", "melt and quench of the insulator on the channel with PET-MAD, 10 runs (314 atoms): 1,390 to 2,161 s each on 16 vCPUs (AMD EPYC).", "r²SCAN relaxation of the stack in our DFT code, 10 runs (404 atoms): 426 to 884 s each on 16 vCPUs (Intel Xeon)."]}